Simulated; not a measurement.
{"formula": "ZrRh7", "space_group": "Fm-3m", "property": "orbital make-up of the electronic states", "method": {"name": "r²SCAN, with Löwdin's projections of the states", "program": "our DFT code", "known_error": "In our tests on 61 crystals, our DFT code and VASP agreed within 0.05 eV on a centre and 1 point on a share nine times in ten, but another choice of orbitals often changes a share by 10 to 60% of itself, and typically moves a centre by 0.1 eV, or by 0.3 for an early metal's d and 0.7 for a metal's p."}, "notes": ["Our DFT code projects the states on free atoms' orbitals, made orthogonal by Löwdin's method, and our own script averages over energy, so counts and shares are approximate.", "A shell's centre is the mean energy of the middle 80% of its filled states, over all its element's atoms, and its marks are the means around their 10% and 90% points. Its count includes its share of the bonds, so a formally empty shell has one too.", "Energies are from the Fermi level, and states are counted down to −12 eV, or −17 for Zr 4d. A shell may have gaps between its marks, so its centre is a mean and needn't be a level. Weight in a distant band can pull a mark far out, and the centre too.", "Densities of states are of both spins, and are converged to about 5%, except beside narrow peaks and in dips. Those at the Fermi level are averaged over about 0.1 eV, so beside a steep edge they take in its tail.", "The rest of the states lies in shells that aren't named, such as most elements' outer s, or in no orbital, as between the atoms. Most metals' empty p shells aren't projected on, so their neighbours' counts and shares take in part of that weight."], "structure": {"cell": {"a": 7.726}, "sites": [["Zr", "4a", 0, 0, 0], ["Rh", "4b", 0.5, 0.5, 0.5], ["Rh", "24d", 0, 0.25, 0.25]], "relaxed_in": "r²SCAN", "starting_structure": "a calculated one from the Alexandria database"}, "values": {"filled_shells": {"Zr 4d": {"electrons_per_atom": 2.9, "centre_eV": -3.44, "lower_mark_eV": -5.4, "upper_mark_eV": -1.0}, "Rh 4d": {"electrons_per_atom": 8.2, "centre_eV": -2.94, "lower_mark_eV": -5.1, "upper_mark_eV": -0.8}}, "states_at_the_fermi_level_per_eV_per_atom": 0.86, "mean_states_per_eV_per_atom_in_ranges_from_the_fermi_level": {"−1.5 to 0 eV": 1.15, "−0.3 to 0 eV": 0.95, "0 to 0.3 eV": 0.96, "0 to 1.5 eV": 0.81}, "shares_at_the_fermi_level_percent": {"Rh 4d": 89, "Zr 4d": 4, "the rest": 7}, "states_at_the_fermi_level_per_eV_per_atom_of_its_element": {"Zr 4d": 0.28, "Rh 4d": 0.87}}, "ground_state": {"method": "r²SCAN", "program": "our DFT code", "energy_above_hull_meV_per_atom": 4, "magnetic_order": "none"}, "notes_on_the_results": {"notes": ["Within 1.5 eV of the Fermi level the density of states, per eV and atom and averaged over about 0.1 eV, is highest (1.47) at −1.05 eV. Within 1.5 eV of the Fermi level it is lowest (0.31) at +1.20 eV."]}, "run_times": {"this_property": ["Our DFT code, r²SCAN single point with density of states (8 atoms, 8×8×8 k-mesh, 15×15×15 k-mesh for the density of states): 23 s on 4 vCPUs (AMD EPYC)."]}}